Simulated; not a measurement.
{"formula": "AgTiF5", "space_group": "C2/c", "property": "electric field gradients and quadrupole couplings", "method": {"name": "r²SCAN", "program": "dft", "known_error": "In our tests on 74 crystals, 83 quadrupole couplings of various elements lay typically 10% from the measured ones, and within 25% four times in five, though small ones can be far off."}, "notes": ["The gradients are for atoms at rest. Vzz is the tensor's principal value of largest size. A coupling is the size of eQVzz/h, for the isotope's tabulated quadrupole moment Q (Stone, IAEA, INDC(NDS)-0833, 2021). A site's number counts its element's sites in the structure's order.", "The remaining notes are on the crystal's structure and ground state.", "r²SCAN puts Cu's and Ag's filled d levels too high, so such a compound's gap is typically 1 to 2 eV too narrow, and can close."], "caution": "Some of these results are doubtful; see the notes after them.", "values": {"sites": {"Ag": {"Vzz_1e21_V_per_m2": 4.41, "asymmetry": 0.92}, "Ti": {"Vzz_1e21_V_per_m2": 8.21, "asymmetry": 0.35, "Vzz_axis": "towards a neighbouring F", "isotope": "49Ti", "quadrupole_coupling_size_MHz": 49.0, "highest_NQR_line_MHz": 10.4}, "F1": {"Vzz_1e21_V_per_m2": 9.7, "asymmetry": 0.05}, "F2": {"Vzz_1e21_V_per_m2": 5.96, "asymmetry": 0.47}, "F3": {"Vzz_1e21_V_per_m2": -5.77, "asymmetry": 0.54}}}, "structure": {"cell": {"a": 7.769, "b": 8.137, "c": 7.632, "beta": 118.66}, "sites": [["Ag", "4a", 0, 0, 0], ["Ti", "4b", 0, 0.5, 0], ["F", "4e", 0, 0.448, 0.25], ["F", "8f", 0.0355, 0.2823, 0.9668], ["F", "8f", 0.2299, 0.0298, 0.362]], "relaxed_in": "r²SCAN", "starting_structure": "a guess, made by putting other elements into another crystal's structure, and relaxing or resizing it with learned potentials"}, "ground_state": {"method": "r²SCAN", "program": "dft", "energy_above_hull_meV_per_atom": 3, "magnetic_order": "none"}, "notes_on_the_results": {"notes": ["Where the asymmetry is near 1, Vzz's sign and axis say little."]}, "run_times": {"this_property": ["r²SCAN single point with electric field gradients (14 atoms, 180 k-points): 18 s on 4 vCPUs (AMD EPYC)."]}}